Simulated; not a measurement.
{"formula": "KCr3(SO4)2(OH)6", "space_group": "R-3m", "property": "magnetic ordering temperature, exchange couplings and magnons", "method": {"name": "r²SCAN+U (U = 1 eV on Cr) fit to collinear orders' energies, with a classical Monte Carlo", "program": "The DFT code and UppASD 6.0.2", "known_error": "On oxides and fluorides with a U it was mostly too low, and came within a quarter of the measured ordering temperature for 7 of 9 in our first test but only 1 of 11 in a second, where it gave 0.1 to 2 times the measured one, and it was far too high for a ferromagnetic iodide."}, "notes": ["These values belong to the calculated collinear order, which may well not be the real one, and another order would have others.", "The couplings are from the energies of collinear orders, with the relaxed crystal held. 14 runs were made, in cells of up to 52 atoms. The k-meshes have 24 to 50 points.", "The model leaves out anisotropy, which can hold a collinear order against a small gain.", "The Curie–Weiss temperature is much rougher than an ordering temperature, and can have the wrong sign where couplings compete.", "A coupling's neighbours are the number of such pairs that an atom of its first site has, on average.", "With the same couplings, quantum spins S would have mean-field and Curie–Weiss temperatures (S + 1)/S times as large as these classical ones.", "With a U the couplings and magnons may still be too strong. Classical spins order too low, which can hide that in the temperature.", "The remaining notes are on the crystal's structure and ground state.", "In our tests on oxides, the gap in r²SCAN with a U missed measured ones by 0.5 eV on average, and was about as often too wide as too narrow.", "r²SCAN+U can choose the wrong magnetic order, or give one to a crystal that really has none."], "caution": "Some of these results are doubtful; see the notes after them.", "values": {"curie_temperature_K": null, "mean_field_temperature_K": null, "curie_weiss_temperature_K": -19, "model_keeps_the_order": false, "magnon_bandwidth_meV": null, "mean_spins_with_what_they_induce_μB": {"Cr": 3.0}, "chief_couplings": [{"pair": "Cr–Cr", "distance_Å": 3.62, "neighbours": 4, "spins": "67% opposed", "J_meV": -1.35}, {"pair": "Cr–Cr", "distance_Å": 6.1, "neighbours": 4, "spins": "67% opposed", "J_meV": -0.02}, {"pair": "Cr–Cr", "distance_Å": 6.27, "neighbours": 4, "spins": "67% opposed", "J_meV": 0.03}, {"pair": "Cr–Cr", "distance_Å": 7.09, "neighbours": 4, "spins": "parallel", "J_meV": 0.02}, {"pair": "Cr–Cr", "distance_Å": 7.24, "neighbours": 4, "spins": "parallel", "J_meV": 0.1}]}, "measured": ["The measured magnetic order is antiferromagnetic, in a 120° pattern with k = 0, slightly canted, at 1.8 K, by neutron diffraction, on a deuterated powder (Holm-Janas et al., arXiv:2206.07330, 2022).", "The measured Néel temperature is 3.8 K, by neutron diffraction, on a deuterated powder (Holm-Janas et al., arXiv:2206.07330, 2022).", "A real order can be non-collinear, or repeat over a longer distance than any of the few arrangements that are calculated.", "Measured: Curie-Weiss temperature -70 K (jarosite).", "Measured: Curie-Weiss temperature -54 K (jarosite)."], "structure": {"cell": {"a": 7.244, "c": 17.184}, "sites": [["K", "3a", 0, 0, 0], ["Cr", "9d", 0.5, 0, 0.5], ["H", "18h", 0.1358, 0.8642, 0.5557], ["S", "6c", 0, 0, 0.3055], ["O", "6c", 0, 0, 0.3904], ["O", "18h", 0.1119, 0.8881, 0.7232], ["O", "18h", 0.1277, 0.8723, 0.1354]], "relaxed_in": "r²SCAN+U (U = 1 eV on Cr)", "starting_structure": "a calculated one from the Materials Project"}, "ground_state": {"method": "r²SCAN+U", "program": "dft", "energy_above_hull_meV_per_atom": 0, "magnetic_order": "ferrimagnetic", "kind_of_order_is_decided_in_this_method": false}, "notes_on_the_results": {"notes": ["They are fitted to E = −Σ J e·e over pairs of unit vectors, so a positive J favours parallel spins. There are 7 couplings, out to 7.2 Å, which take in those of longer bonds. Of the couplings, 2 are too small to tell from none, and taken as none. The fit misses the energies by 0.02 meV per spin, where those energies span 3.6 meV per spin.", "All of one atom's couplings add up to: Cr +2.26 meV. In such a sum each counts as positive where it favours this order. In the model, parallel spins lie 3.6 meV per spin above this order, with the structure held.", "Cooled in UppASD, the model ends in a spiral or canted state, 0.45 meV per spin below this order. That gain is 28.3% of the cooled state's energy. In that state the Cr–Cr pairs at 3.62 Å that are parallel in this order have a mean cosine of −0.50, and the Cr–Cr pairs at 3.62 Å that are opposed in this order have a mean cosine of −0.50.", "In a classical Monte Carlo (UppASD) the cooled state orders at 3.0 K, against 12 K in mean field. Since that state isn't the collinear order that was calculated, neither of its temperatures is given as a value. In a ferrimagnet the Curie–Weiss temperature describes only the susceptibility far above the transition, and says little about the transition itself.", "The remaining notes are on the crystal's structure and ground state.", "The magnetic order is undecided, since the lowest states are too close to rank with confidence.", "The gap depends on the order: in r²SCAN+U and on the same k-points, another state, with opposed spins and no net moment, has a gap that is 0.29 eV wider."]}, "run_times": {"this_property": ["r²SCAN+U single point, 13 runs (spin-polarised): from 9 s (52 atoms, 25 k-points) to 25 s (52 atoms, 24 k-points) on 16 vCPUs (AMD EPYC), summing to 3.7 min.", "r²SCAN+U single point (26 atoms, 50 k-points, spin-polarised): 16 s on 4 vCPUs (AMD EPYC).", "UppASD, classical Heisenberg Monte Carlo temperature scan with the model's ground state (3 spins and 30 couplings per cell, supercells of some thousands of spins): 28 s on 16 vCPUs (AMD EPYC).", "Together these used 68 vCPU-minutes."]}}